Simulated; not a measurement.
{"formula": "Ca6Cu2Sn", "space_group": "Immm", "property": "Bader charges", "method": {"name": "r²SCAN, with Bader's analysis of the density", "program": "our DFT code", "known_error": "In our tests on over 100 crystals, our DFT code's and VASP's mean charges of an element differed by 0.01 e in the median, and by about 0.3 e at most, in perchlorates, where our DFT code's match a calculation with all the electrons."}, "notes": ["Sites are numbered by element in the order of the structure's list, and are given only where an element's atoms differ by 0.05 e or more.", "A Bader charge is not an oxidation state: in a salt it's usually smaller, and in an alloy it also counts how the atoms share the space.", "Our own script averages the atoms' charges, and gives any maximum of the density on a bond between two like atoms of a non-metal or metalloid to those atoms.", "Electrons between the atoms, as in an electride, count as an atom's unless the density has a maximum there.", "The values leave out spin–orbit coupling."], "values": {"mean_charges_e": {"Ca": 1.19, "Cu": -1.73, "Sn": -2.64}, "charges_of_unlike_sites_e": {"Cu1": -1.62, "Cu2": -1.84, "Sn1": -2.8, "Sn2": -2.47}, "mean_basin_volumes_Å3": {"Ca": 18.5, "Cu": 36.9, "Sn": 62.4}, "electrons_outside_the_atoms_per_formula_unit": 1.05}, "structure": {"cell": {"a": 9.702, "b": 10.337, "c": 10.548}, "sites": [["Ca", "8l", 0, 0.2979, 0.2356], ["Ca", "8m", 0.2038, 0, 0.1752], ["Ca", "8n", 0.2835, 0.3154, 0], ["Cu", "4g", 0, 0.1224, 0], ["Cu", "4i", 0, 0, 0.3864], ["Sn", "2b", 0, 0.5, 0.5], ["Sn", "2d", 0.5, 0, 0.5]], "relaxed_in": "r²SCAN", "starting_structure": "a calculated one from the Alexandria database"}, "ground_state": {"method": "r²SCAN", "program": "our DFT code", "energy_above_hull_meV_per_atom": 47, "magnetic_order": "none"}, "notes_on_the_results": {"notes": ["The density has maxima away from the nuclei, whose 1.05 electrons per formula unit belong to no atom.", "The basins leave out 7% of the cell, where the density is under 0.001 electrons per bohr³ or belongs to no atom."]}, "run_times": {"this_property": ["Our DFT code, r²SCAN single point with Bader charges (18 atoms, 192 k-points): 22 s on 16 vCPUs (AMD EPYC)."]}}